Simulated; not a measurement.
{"formula": "CuGaSe2", "space_group": "I-42d", "property": "relaxed structure and ground state", "method": {"name": "r²SCAN", "program": "VASP 6.6.1", "in_general": "The crystal is relaxed with density functional theory in VASP, a plane-wave PAW code, using r²SCAN, a meta-GGA functional, with spin. DFT starts from a learned potential's guess (PET-MAD or PET-OMat) where that lies near the starting structure, and from the starting structure too where the guess goes far. A few collinear magnetic orders are tried wherever a moment survives, and the relaxation keeps the starting symmetry unless such an order lowers it. All this is at 0 K, for perfectly ordered crystals, without zero-point energy, spin–orbit coupling, a Hubbard U or long-range dispersion forces. VASP gives the energies, forces and stresses, and our own optimiser moves the atoms and the cell, with the stress corrected for the finite cutoff."}, "structure": {"cell": {"a": 5.606, "c": 11.099}, "sites": [["Cu", "4a", 0, 0, 0], ["Ga", "4b", 0, 0, 0.5], ["Se", "8d", 0.246, 0.25, 0.125]], "relaxed_in": "r²SCAN", "starting_structure": "a measured one from the Crystallography Open Database", "before_relaxation": {"space_group": "I-42d", "cell": {"a": 5.619, "c": 11.026}, "sites": [["Cu", "4a", 0, 0, 0], ["Ga", "4b", 0, 0, 0.5], ["Se", "8d", 0.2506, 0.25, 0.125]]}}, "values": {"volume_Å3_per_atom": 21.8, "density_g_per_cm3": 5.55, "formation_energy_eV_per_atom": -0.575, "cohesive_energy_eV_per_atom": 3.52, "band_gap_eV": 0.54, "least_direct_gap_eV": 0.54, "magnetic_order": "none"}, "measured": ["Measured at 293 K: a = 5.619 Å and c = 11.026 Å (Souilah et al., Journal of Solid State Chemistry, 2010; COD 1563485). The relaxed volume is 0.2% larger. In the measured cell, the relaxed fractional coordinates put every atom within 0.03 Å of its measured place."], "notes_on_the_results": {"notes": ["Relaxed CuGaSe₂: space group I-42d, 8 atoms in the primitive cell, 21.80 Å³ per atom, 5.55 g/cm³", "Neighbours: Cu has 4 Se at 2.41 Å [CuSe₄ tetrahedron]. Ga has 4 Se at 2.43 Å [GaSe₄ tetrahedron]. Se has 2 Cu at 2.41 Å and 2 Ga at 2.43 Å. The shortest Cu–Cu distance is 3.94 Å, Cu–Ga 3.94 Å and Ga–Ga 3.94 Å.", "Formation energy: −0.575 eV per atom, from fcc Cu (space group Fm-3m), α-Ga (space group Cmce) and trigonal Se (space group P3_121).", "Magnetism: no moments survive from a start with parallel spins.", "Band gap (r²SCAN): 0.54 eV, direct, at Γ."]}, "run_times": {"this_calculation": ["VASP, r²SCAN single point, 3 runs (8 atoms): from 3.0 min (128 k-points) to 3.4 min (32 k-points, spin-polarised, light settings) on 4 vCPUs (AMD EPYC), summing to 9.6 min.", "The learned potential PET-OMat, finite-difference Hessian to precondition DFT's relaxation (8 atoms): 10 s on 4 vCPUs (AMD EPYC).", "VASP, r²SCAN relaxation (8 atoms, 75 k-points, 3 steps): 6.7 min on 4 vCPUs (AMD EPYC).", "VASP, r²SCAN single point with band energies (8 atoms, 147 k-points, bands at 93 k-points): 7.2 min on 4 vCPUs (AMD EPYC).", "Together these used 94 vCPU-minutes."]}}